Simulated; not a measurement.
{"formula": "Cs2Ti6O13", "space_group": "C2/m", "property": "spin–orbit splittings at the band edges", "method": {"name": "r²SCAN with spin–orbit coupling", "program": "dft", "known_error": "In our tests on 11 semiconductors with no atom heavier than tellurium, r²SCAN's split-off energies were typically 5% under the measured ones (in Carrier and Wei, arXiv:cond-mat/0403409), while its gaps are usually too narrow, and its spin splittings have had only one test against measurement (Sakano et al., arXiv:1205.3005)."}, "notes": ["The bands, and so the gap, were made self-consistent with spin–orbit coupling, with no atom moved.", "The crystal has an inversion, which with time reversal keeps every level twofold, so no band's spins are split.", "Coordinates of k are in the reciprocal axes of the conventional cell.", "The remaining notes are on the crystal's structure and ground state.", "The gap in r²SCAN is typically 20 to 30% too narrow, by our tests."], "structure": {"cell": {"a": 16.5, "b": 3.837, "c": 9.125, "beta": 101.89}, "sites": [["Cs", "4i", 0.4577, 0, 0.266], ["Ti", "4i", 0.1142, 0, 0.092], ["Ti", "4i", 0.1786, 0, 0.4363], ["Ti", "4i", 0.2362, 0, 0.7851], ["O", "2a", 0, 0, 0], ["O", "4i", 0.0883, 0, 0.2854], ["O", "4i", 0.1455, 0, 0.6129], ["O", "4i", 0.1723, 0, 0.9168], ["O", "4i", 0.2373, 0, 0.2354], ["O", "4i", 0.2963, 0, 0.5722], ["O", "4i", 0.3589, 0, 0.8956]], "relaxed_in": "r²SCAN", "starting_structure": "a guess, made by putting other elements into another crystal's structure, and relaxing or resizing it with learned potentials"}, "values": {"r²SCAN_gap_without_the_coupling_eV": 2.98, "r²SCAN_gap_with_the_coupling_eV": 2.97, "valence_top_at": "zone-boundary point k = (0.5, 0.5, −0.5)", "conduction_bottom_at": "Γ", "valence_spin_splitting_meV": 0, "valence_spin_splitting_coefficient_α_eV_Å": 0, "conduction_spin_splitting_meV": 0, "conduction_spin_splitting_coefficient_α_eV_Å": 0}, "ground_state": {"method": "r²SCAN", "program": "dft", "energy_above_hull_meV_per_atom": 3, "magnetic_order": "none"}, "notes_on_the_results": {"notes": ["Without the coupling, neither edge is a threefold level that lies clear of the other bands, so no split-off energy is given."]}, "run_times": {"this_property": ["r²SCAN+SOC single point with band energies (21 atoms, 36 k-points, with a search for the band edges over many further k-points): 21 s on 16 vCPUs (Intel Xeon)."]}}